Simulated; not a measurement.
{"formula": "Tl2SeCl2F4", "space_group": "I4/mmm", "property": "effective masses", "method": {"name": "r²SCAN without spin–orbit coupling or phonons, as the bare bands' conductivity masses, averaged over each edge's carriers at 300 K", "program": "The DFT code and BoltzTraP2 26.3.1", "known_error": "In our tests against HSE06 with spin–orbit coupling, r²SCAN's mean masses were 8% off for the electrons of 12 semiconductors and 13% off for the holes of nine, which were mostly too light."}, "notes": ["A carrier's mass is the harmonic mean over directions.", "The distance to the next band is the least at one k-point, among the states within 0.1 eV of the edge.", "Spin–orbit coupling on its heavy atoms can change the masses markedly.", "Coordinates of k are in the reciprocal axes of the conventional cell.", "The remaining notes are on the crystal's structure and ground state.", "Without spin–orbit coupling, the gap in r²SCAN of a halide of Tl or Pb is typically about 10% too narrow."], "structure": {"cell": {"a": 6.624, "c": 8.526}, "sites": [["Tl", "4d", 0, 0.5, 0.25], ["Se", "2a", 0, 0, 0], ["Cl", "4e", 0, 0, 0.2869], ["F", "8h", 0.206, 0.206, 0]], "relaxed_in": "r²SCAN", "starting_structure": "a calculated one from the Alexandria database"}, "values": {"electron_mass_mₑ": 0.95, "electron_masses_by_direction_mₑ": {"in the ab plane": 19, "along c": 0.33}, "electron_density_of_states_mass_mₑ": 6.4, "effective_density_of_conduction_states_at_300_K_per_cm3": 4e+20, "conduction_bottom_at": "zone-boundary point k = (0.5, 0, 0.5)", "distance_to_the_next_conduction_band_eV": 1.45, "hole_mass_mₑ": 2.0, "hole_masses_by_direction_mₑ": {"in the ab plane": 5.4, "along c": 0.89}, "hole_density_of_states_mass_mₑ": 4.9, "effective_density_of_valence_states_at_300_K_per_cm3": 2.7e+20, "valence_top_at": "near k = (0, 0, 0.67)", "distance_to_the_next_valence_band_eV": 0.43}, "ground_state": {"method": "r²SCAN", "program": "dft", "energy_above_hull_meV_per_atom": 67, "magnetic_order": "none"}, "run_times": {"this_property": ["r²SCAN single point with band energies, 2 runs (9 atoms, 75 k-points): 10 s (bands at 1 k-point) and 20 s (bands at 40 k-points) on 4 vCPUs (Intel Xeon).", "r²SCAN single point with band energies, 5 runs (9 atoms, 75 k-points): from 5 s (bands at 258 k-points) to 24 s (bands at 320 k-points) on 16 vCPUs (Intel Xeon), summing to 60 s.", "BoltzTraP2, band interpolation and Boltzmann transport (9 atoms, 3 bands, 770 irreducible k-points): 22 s on 4 vCPUs (AMD EPYC).", "Together these used 19 vCPU-minutes."]}}